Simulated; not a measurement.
{"formula": "W2(PO4)3", "space_group": "R-3", "property": "band gap and magnetic moments under pressure", "method": {"name": "r²SCAN+U (U = 3 eV on W), from cells of slightly less and more volume with the shape and atoms relaxed, at 0 K", "program": "dft", "known_error": "In our tests of r²SCAN on nine mostly stiff crystals without moments, the gap's dE/d ln V was on average 1.0 eV from the measured one and its dE/dP 7 meV per GPa, though a soft crystal's error per GPa can be many times that, and those tests say nothing of a magnet's slopes."}, "notes": ["The slopes leave out spin–orbit coupling, which can change them.", "The remaining notes are on the crystal's structure and ground state.", "The gap in r²SCAN+U may be too narrow, but a U on Mo or W can also open a gap in a crystal that is really a metal.", "The magnetic orders were compared without spin–orbit coupling, which is strong on W, and can change which is lowest.", "r²SCAN+U can choose the wrong magnetic order, or give one to a crystal that really has none."], "caution": "Some of these results are doubtful; see the notes after them.", "values": {"gap_slope_with_pressure_meV_per_GPa": 8.3, "gap_slope_with_log_volume_eV": -0.53, "least_direct_gap_slope_with_log_volume_eV": -0.49, "log_moment_slope_with_log_volume": -0.02, "hydrostatic_bulk_modulus_GPa": 64.5}, "structure": {"cell": {"a": 8.573, "c": 22.267}, "sites": [["W", "6c", 0, 0, 0.1421], ["W", "6c", 0, 0, 0.3549], ["P", "18f", 0.0019, 0.2835, 0.7504], ["O", "18f", -0.0028, 0.8131, 0.9082], ["O", "18f", 0.0085, 0.8137, 0.1901], ["O", "18f", 0.07, 0.2216, 0.4059], ["O", "18f", 0.0682, 0.212, 0.7]], "relaxed_in": "r²SCAN+U (U = 3 eV on W)", "starting_structure": "a calculated one from the Materials Project"}, "ground_state": {"method": "r²SCAN+U", "program": "dft", "energy_above_hull_meV_per_atom": 6, "band_gap_eV": 1.6, "band_gap_with_spin_orbit_eV": 1.39, "magnetic_order": "antiferromagnetic"}, "notes_on_the_results": {"notes": ["With 2% less and more volume (steps of 0.02 in ln V), and the shape and atoms relaxed, in the same magnetic order, the pressure changes by +1.28 and −1.30 GPa, which is a bulk modulus of 64.5 GPa. Each 1% of volume changes a by 0.27% and c by 0.45%.", "The r²SCAN+U gap changes by +10 meV when squeezed and by −12 meV when stretched, so dE/d ln V is −0.53 eV and dE/dP is 8.3 meV per GPa.", "The least direct gap changes by +9 meV when squeezed and by −11 meV when stretched, so its dE/d ln V is −0.49 eV and its dE/dP is 7.6 meV per GPa.", "The integral of the spin density's size, which is 0.18 μB per atom, changes by +0.04% when squeezed and by −0.05% when stretched, so d ln m/d ln V is −0.02.", "Its elastic constants didn't settle whether the structure is mechanically stable, and these results are for it with its symmetry kept.", "A slope of under 1 eV in the volume is within the method's error, so even its sign is unsure."]}, "run_times": {"this_property": ["r²SCAN+U relaxation in a fixed cell, 5 runs (34 atoms, 98 k-points, spin-polarised): from 1.7 min (5 steps) to 3.7 min (11 steps) on 16 vCPUs (AMD EPYC), summing to 12 min.", "r²SCAN+U single point with band energies, 3 runs (34 atoms, 98 k-points, bands at 35 k-points, spin-polarised): 59 to 65 s each on 16 vCPUs (AMD EPYC), summing to 3.1 min.", "Together these used 4.1 vCPU-hours."]}}